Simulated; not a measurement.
{"formula": "Cu2Al2Se3S", "space_group": "C2", "property": "surface energy and band edges", "of": {"face": "(1 1 0)", "terminations": ["S, with Al at 0.54 Å beneath it as cut", "Cu, with Se at 0.66 Å beneath it as cut"]}, "method": {"name": "r²SCAN on a slab, with HSE06 for the band edges that are marked so", "program": "dft", "known_error": "In our tests on ten faces, ionisation energies were on average 0.4 eV off in HSE06 and 0.8 in r²SCAN, and up to 1.1 and 1.7 too low (MgO), and seven faces' affinities 0.3 and 0.4 eV off on average, and up to 0.9 and 1.2; the surface energy is untested."}, "notes": ["The cut breaks 5.9 Cu–S (2.28 Å), 3.0 Al–Se (2.39 Å) and 3.0 Cu–Se (2.43 Å) bonds per nm², for the two new faces together.", "The slab's two sides differ, so its energy and stress are their means, and any pair of numbers is in the order of the terminations.", "The slab is bare and stoichiometric. A learned potential (PET-OMat) chose its cut and starting positions, from which r²SCAN relaxed it, with its middle held. A reconstruction may have been missed.", "The remaining notes are on the crystal's structure and ground state.", "r²SCAN puts Cu's and Ag's filled d levels too high, so such a compound's gap is typically 0.6 to 1.1 eV too narrow, and can close."], "caution": "Some of these results are doubtful; see the notes after them.", "values": {"mean_surface_energy_J_per_m2": 0.51, "ionisation_energy_eV": [5.47, 5.23], "electron_affinity_eV": [3.8, 3.56], "ionisation_energy_hse06_eV": [6.14, 5.86], "electron_affinity_hse06_eV": [3.68, 3.39], "mean_tensile_surface_stress_averaged_over_directions_N_per_m": -0.1, "outer_atoms_move_out_from_slab_middle_A": [{"S": -0.11}, {"Cu": -0.97}]}, "structure": {"cell": {"a": 12.183, "b": 5.52, "c": 5.516, "beta": 116.53}, "sites": [["Cu", "4c", 0.1179, 0, 0.8519], ["Al", "4c", 0.1227, 0.4793, 0.3787], ["Se", "2a", 0, 0.7332, 0], ["Se", "4c", 0.2502, 0.7341, 0.7502], ["S", "2b", 0, 0.2471, 0.5]], "relaxed_in": "r²SCAN", "starting_structure": "a calculated one from the Open Quantum Materials Database", "slab": {"atoms": 40, "thickness_A": 24.6, "surface_cell": {"a": 5.52, "b": 6.69, "gamma": 114.0}}}, "ground_state": {"method": "r²SCAN", "program": "dft", "energy_above_hull_meV_per_atom": 4, "magnetic_order": "none"}, "notes_on_the_results": {"notes": ["Relaxing moves Cu atoms by up to 1.2 Å, so the values are of a face that has rearranged, and may no longer end as it was cut.", "Another cut of this face gives 0.48 J/m², as the mean of its two sides."]}, "run_times": {"this_property": ["The learned potential PET-OMat, first guess at the structure, which DFT may not use (8 atoms): 8 s on 4 vCPUs (Intel Xeon).", "The learned potential PET-OMat, screening and relaxations of candidate slabs, 3 runs (at most 128 atoms): from 50 s (1 face) to 2.5 min (15 faces) on 16 vCPUs, summing to 4.5 min.", "r²SCAN single point, 8 runs (40 atoms, 12 k-points, cell with vacuum): 22 to 38 s each on 16 vCPUs (AMD EPYC), summing to 3.8 min.", "r²SCAN single point, 11 runs: from 10 s (8 atoms, 60 k-points) to 56 s (24 atoms, 12 k-points, cell with vacuum) on 4 vCPUs, summing to 5.2 min.", "r²SCAN relaxation in a fixed cell, 8 runs (9 k-points, cell with vacuum): from 14 s (24 atoms, 5 steps) to 36 s (40 atoms, 4 steps) on 16 vCPUs (AMD EPYC), summing to 3.4 min.", "r²SCAN single point with band energies, 4 runs (40 atoms, 12 k-points, bands at 29 k-points, cell with vacuum): 62 to 95 s each on 16 vCPUs (AMD EPYC), summing to 4.9 min.", "r²SCAN single point with band energies, 2 runs (8 atoms, bands at 1 k-point): 8 s (50 k-points) and 10 s (60 k-points) on 4 vCPUs (AMD EPYC).", "HSE06 single point with band energies (8 atoms, 60 k-points, bands at 2 k-points): 31 s on 16 vCPUs (AMD EPYC).", "HSE06 single point, 4 runs (24 atoms, 6 k-points, cell with vacuum): 4.2 to 5.0 min each on 16 vCPUs (AMD EPYC), summing to 18 min.", "Together these used 9.9 vCPU-hours.", "These runs were for 4 cuts of its faces together."]}}